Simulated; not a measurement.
{"formula": "Ca3Co2O7", "space_group": "Cc", "property": "effective masses", "method": {"name": "r²SCAN+U without spin–orbit coupling or phonons, as the bare bands' conductivity masses, averaged over each edge's carriers at 300 K", "program": "The DFT code and BoltzTraP2 26.3.1"}, "notes": ["A carrier's mass is the harmonic mean over directions.", "The distance to the next band is the least at one k-point, among the states within 0.1 eV of the edge.", "The moments are held in their order, which a real crystal may have lost at 300 K. Another order, even of nearly the same energy, can halve or double a heavy mass.", "Values are capped at 50 mₑ. A heavier mass is only rough, and the interpolation's noise can make it far too light.", "These masses can depend strongly on the U, and with the same U two codes differed by a quarter in one of our tests. Real carriers in such a crystal may hop as small polarons, which are left out.", "The remaining notes are on the crystal's structure and ground state.", "In our tests on oxides, the gap in r²SCAN with a U missed measured ones by 0.5 eV on average, and was about as often too wide as too narrow.", "r²SCAN+U can choose the wrong magnetic order, or give one to a crystal that really has none."], "caution": "Some of these results are doubtful; see the notes after them.", "structure": {"cell": {"a": 19.335, "b": 5.202, "c": 5.311, "beta": 89.87}, "sites": [["Ca", "4a", 0, 0.2483, 0], ["Ca", "4a", 0.127, 0.2534, 0.4961], ["Ca", "4a", 0.309, 0.2537, 0.5809], ["Co", "4a", 0.2142, 0.2494, 0.0355], ["Co", "4a", 0.4098, 0.2504, 0.034], ["O", "4a", 0.0092, 0.2093, 0.5355], ["O", "4a", 0.1175, 0.2941, 0.0374], ["O", "4a", 0.2012, 0.0376, 0.7432], ["O", "4a", 0.2278, 0.4597, 0.3319], ["O", "4a", 0.3094, 0.1836, 0.022], ["O", "4a", 0.3976, 0.4699, 0.3555], ["O", "4a", 0.4196, 0.0201, 0.7363]], "relaxed_in": "r²SCAN+U (U = 2.3 eV on Co)", "starting_structure": "a calculated one from the Materials Project"}, "values": {"electron_mass_mₑ": 4.8, "electron_masses_by_direction_mₑ": {"along b": 2.7, "along c": 4.1, "along a": "over 50"}, "electron_density_of_states_mass_mₑ": 5.5, "effective_density_of_conduction_states_at_300_K_per_cm3": 3.3e+20, "distance_to_the_next_conduction_band_of_its_spin_eV": 0.02, "hole_mass_mₑ": 5.0, "hole_masses_by_direction_mₑ": {"at 2° from the normal to the ab plane": 2.2, "along b": 11, "at 2° from a": 21}, "hole_density_of_states_mass_mₑ": 7.0, "effective_density_of_valence_states_at_300_K_per_cm3": 4.6e+20, "distance_to_the_next_valence_band_of_its_spin_eV": 0.04}, "ground_state": {"method": "r²SCAN+U", "program": "dft", "energy_above_hull_meV_per_atom": 83, "magnetic_order": "antiferromagnetic"}, "notes_on_the_results": {"notes": ["Electrons: 2.70 mₑ along b, 4.08 along c and 76 along a, with a harmonic mean of 4.78. Their density-of-states mass, with all bands and valleys, is 5.54 mₑ. At the edge's own wavevector, the next band of its spin lies 0.11 eV higher. Among the states within 0.1 eV of the edge, that vertical distance falls to about 0.02 eV.", "The gap of these bands, 0.68 eV, is well under HSE06's, 1.34, but HSE06 can overstate the gaps of such compounds, so either may be the nearer.", "The magnetic cell is twice as large as the crystal's primitive cell. That folds the bands, so the next band can be the same one, brought from another wavevector."], "on_the_method": {"known_error": "We have no test on magnets or on bands as narrow as its electrons' and holes', whose masses depend strongly on the functional and the U, and whose real carriers often hop as small polarons."}}, "run_times": {"this_property": ["r²SCAN+U single point with band energies, 10 runs (48 atoms, 168 k-points, spin-polarised): from 2.7 min (bands at 2 k-points) to 6.7 min (bands at 160 k-points) on 16 vCPUs (AMD EPYC), summing to 52 min.", "BoltzTraP2, band interpolation and Boltzmann transport (48 atoms, 30 bands, 576 irreducible k-points): 8 s on 4 vCPUs (AMD EPYC).", "Together these used 14 vCPU-hours."]}}